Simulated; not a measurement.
{"formula": "SrZnIrO5", "space_group": "C2/c", "property": "orbital make-up of the electronic states", "method": {"name": "r²SCAN, with Löwdin's projections of the states", "program": "our DFT code", "known_error": "In our tests on 61 crystals, our DFT code and VASP agreed within 0.05 eV on a centre and 1 point on a share nine times in ten, but another choice of orbitals often changes a share by 10 to 60% of itself, and typically moves a centre by 0.1 eV, or by 0.3 for an early metal's d and 0.7 for a metal's p."}, "notes": ["Our DFT code projects the states on free atoms' orbitals, made orthogonal by Löwdin's method, and our own script averages over energy, so counts and shares are approximate.", "A shell's centre is the mean energy of the middle 80% of its filled states, over all its element's atoms, and its marks are the means around their 10% and 90% points. Its count includes its share of the bonds, so a formally empty shell has one too.", "What a shell has below the lowest energy that is counted, as in the 2s bands of N, O and F, is left out, so its count can be short.", "In our tests against measurement (in arXiv:1505.05245 and arXiv:2007.11150), r²SCAN put the d states of Zn and Cd 1.6 to 3.2 eV too high.", "Energies are from the valence-band top, and states are counted down to −12 eV, or −17 for Zn 3d. A shell may have gaps between its marks, so its centre is a mean and needn't be a level. Weight in a distant band can pull a mark far out, and the centre too.", "The shares of the highest filled and the lowest empty state are means over any states that are degenerate with them. Those within 0.3 eV can differ, since a flatter band nearby can outweigh that state.", "The rest of the states lies in shells that aren't named, such as most elements' outer s, or in no orbital, as between the atoms. Most metals' empty p shells aren't projected on, so their neighbours' counts and shares take in part of that weight.", "The empty d shell of Sr is projected on for the shares, and not for the counts.", "The d shell of Sr is wide enough to take in part of the neighbours' states, so its weight in the filled states can be too high.", "These states are calculated without spin–orbit coupling, which would split Ir 5d.", "The remaining notes are on the crystal's structure and ground state.", "With spin–orbit coupling a gap in r²SCAN is usually too narrow, so it needn't be nearer the real one than the gap without.", "The magnetic orders were compared without spin–orbit coupling, which is strong on Ir, and can change which is lowest.", "r²SCAN can choose the wrong magnetic order, or give one to a crystal that really has none."], "caution": "The crystal's structure or ground state is in some doubt; see the notes after the results.", "values": {"filled_shells": {"Zn 3d": {"electrons_per_atom": 9.9, "centre_eV": -5.11, "lower_mark_eV": -6.3, "upper_mark_eV": -2.8}, "Ir 5d": {"electrons_per_atom": 6.0, "centre_eV": -5.0, "lower_mark_eV": -7.4, "upper_mark_eV": -0.5}, "O 2p": {"electrons_per_atom": 5.0, "centre_eV": -3.1, "lower_mark_eV": -6.6, "upper_mark_eV": -0.9}}, "shares_within_0.3_eV_of_the_valence_band_top_percent": {"O 2p": 62, "Ir 5d": 31, "Zn 3d": 3, "Sr 4d": 1, "the rest": 3}, "shares_within_0.3_eV_of_the_conduction_band_bottom_percent": {"Ir 5d": 47, "O 2p": 45, "Sr 4d": 2, "Zn 3d": 2, "the rest": 4}, "shares_of_the_highest_filled_state_percent": {"O 2p": 69, "Ir 5d": 25, "Zn 3d": 3, "the rest": 2}, "shares_of_the_lowest_empty_state_percent": {"Ir 5d": 49, "O 2p": 42, "Sr 4d": 2, "Zn 3d": 1, "the rest": 6}}, "structure": {"cell": {"a": 6.605, "b": 9.383, "c": 7.229, "beta": 111.18}, "sites": [["Sr", "4e", 0, 0.3392, 0.25], ["Zn", "4e", 0, 0.6876, 0.25], ["Ir", "4a", 0, 0, 0], ["O", "4e", 0, 0.069, 0.25], ["O", "8f", 0.1, 0.1883, 0.5923], ["O", "8f", 0.2021, 0.4419, 0.9364]], "relaxed_in": "r²SCAN", "starting_structure": "a calculated one from the Alexandria database"}, "ground_state": {"method": "r²SCAN", "program": "our DFT code", "energy_above_hull_meV_per_atom": 29, "magnetic_order": "antiferromagnetic"}, "notes_on_the_results": {"notes": ["The remaining notes are on the crystal's structure and ground state.", "The ground state's band edges weren't searched for again with spin–orbit coupling, so its gap with that may be too wide.", "Without a U, the gap in r²SCAN of a compound with moments on an open d shell can be several times too narrow."]}, "run_times": {"this_property": ["Our DFT code, r²SCAN single point with density of states, 2 runs (32 atoms, 75 k-points, 486-point k-mesh for the density of states, spin-polarised): 1.7 to 1.9 min each on 16 vCPUs (AMD EPYC).", "Of these, the runs added for the analysis of the shells (methods run: r²SCAN) used 30 vCPU-minutes.", "Of these, the runs added for the analysis of the band edges (methods run: r²SCAN) used 27 vCPU-minutes.", "A calculation may also rest on runs that weren't added for it."]}}